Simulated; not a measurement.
{"formula": "Mg5Cu", "space_group": "C2/m", "property": "optical response and colour of a metal", "method": {"name": "r²SCAN", "program": "dft", "known_error": "In our tests on 21 metals, its reflectance near 633 nm missed the measured one by 4 percentage points in the median, but by 19 to 28 in copper, TiN and AuAl₂, and in an earlier test by 38 in VN."}, "notes": ["The spectrum is that of independent particles, without local fields or spin–orbit coupling. The free electrons' damping isn't calculated, but taken as 0.1 eV. The transitions between bands are smeared by 0.1 eV, and their lifetimes, which would smooth peaks and dips, are left out.", "A reflectance is a flat surface's at normal incidence, and the colour is that of its mirror reflection in daylight. They and ε are means over polarisations. The film is free-standing and has that mean ε, and the sunlight is AM1.5G. The sphere is far smaller than the wavelength, and a value for a range is a mean over photon energy.", "The lowest plasmon is taken as the first energy at which ε₁ rises through zero with an ε₂ under 2, or under 5 if that zero is sharp. The strongest peak of energy loss can lie far higher. Over 8 eV ε₁ often grazes zero, so the plasmon can be many eV wide, and another zero could have counted. Its energy hasn't been tested against measurement."], "caution": "The crystal's structure or ground state is in some doubt; see the notes after the results.", "structure": {"cell": {"a": 10.769, "b": 3.238, "c": 7.354, "beta": 110.71}, "sites": [["Mg", "2a", 0, 0, 0], ["Mg", "4i", 0.3324, 0, 0.2001], ["Mg", "4i", 0.3586, 0, 0.641], ["Cu", "2c", 0, 0, 0.5]], "relaxed_in": "r²SCAN", "starting_structure": "a calculated one from the Alexandria database"}, "values": {"unscreened_plasma_energy_of_free_electrons_eV": 7.05, "least_unscreened_plasma_energy_over_polarisations_eV": 6.74, "polarisation_of_plasmon_and_onset": "none, as they are those of the mean ε", "lowest_plasmon_eV": 11.27, "interband_onset_eV": null, "reflectance_percent": {"450 nm": 88, "550 nm": 88, "633 nm": 87, "650 nm": 87}, "permittivity_at_633_nm": {"ε1": -32, "ε2": 14}, "interband_ε2": {"0.5 eV": 83, "0.75 eV": 68, "1 eV": 64, "1.25 eV": 53, "1.5 eV": 30, "2 eV": 12, "3 eV": 3.1, "5 eV": 1.1}, "plasmonic_quality_−ε1/ε2_at_633_nm": 2.2, "colour_CIELAB": {"L*": 95, "a*": 0, "b*": 0, "C*": 0}, "sunlight_absorbed_by_an_opaque_piece_percent": 14, "daylight_through_a_10_nm_film_percent": 22, "width_of_hyperbolic_range_eV": 0.0, "absorption_of_a_small_sphere_in_water_um2_per_um3": {"400 to 700 nm": 6.0, "700 to 1350 nm": 1.6}, "mean_interband_ε2_from_800_to_2500_nm": 58}, "ground_state": {"method": "r²SCAN", "program": "dft", "energy_above_hull_meV_per_atom": 52, "magnetic_order": "none"}, "notes_on_the_results": {"notes": ["The free electrons' plasma energy is 7.05 eV (7.4 at 10° from c, 7.0 at 31° from a and 6.7 along b). With the transitions between bands, the lowest plasmon lies at 11.27 eV, where the mean ε₁ rises through zero and ε₂, with the free electrons' part, is 0.22.", "The mean ε₂ of the transitions between bands is already over 1 at 0.3 eV, the lowest energy that is looked at, so no onset is given. A clear window, in which it stays under 1 just above the plasmon, is looked for only where the plasmon lies under 5 eV.", "At 633 nm, depending on the polarisation, the reflectance runs from 85 to 89%, a contrast of 4 points.", "The absorption of a small sphere of it in water has no strong, clear peak between 0.5 and 5 eV, but rises to 390 μm² per μm³ by 5 eV. The sphere's plasmon needs ε₁ near −3.5 and a small ε₂.", "The remaining notes are on the crystal's structure and ground state.", "Another structure of this formula, one from Alexandria in space group P4/mmm, lies 13 meV per atom below the crystal."]}, "run_times": {"this_property": ["r²SCAN single point with independent-particle optics (6 atoms, 525 k-points, 71 bands, k·p interpolation between the k-points): 57 s on 4 vCPUs (Intel Xeon)."]}}